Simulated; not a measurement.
{"what": "Modifying a surface, as before an etch: added Br, on bare Si₀.₅Ge₀.₅(100), with buckled dimers (p(2×2))", "coverage": "8 Br atoms in the cell, which is 6.5 per nm², or 1 for each (1×1) cell of the unreconstructed face", "series": "The coverage changes, through 2, 4, 6, 8, 10, 12 and 16 in the cell.", "method": "Plane-wave PAW DFT in our DFT code, with a smooth cutoff centred on 570 eV, a Γ-centred 3×3 mesh, a dipole correction, and Gaussian smearing of 0.02 eV, extrapolated to zero. Slabs and gases were relaxed in r²SCAN+rVV10. RPBE, rev-vdW-DF2 and HSE06 are single points on the r²SCAN+rVV10 structures and lattice, and of those only rev-vdW-DF2 has dispersion. The cell keeps the untreated lattice, so a modified layer can be strained. Energies have no zero-point, thermal or spin–orbit terms, and none is a barrier. Each slab's energy had a search for lower electronic states, spin-polarised ones included (a lighter one in HSE06). Each gas is the lowest of a few shapes, in each functional's own lowest spin, which needn't be the measured ground state.", "starting_surface": "Ge₂₈H₁₆Si₂₈, over 122.5 Å². The slab was cut from the bulk crystal, with 7 atomic layers and an H-capped back. The lowest 2 layers and their H are held. The alloy is one random arrangement, with each layer half Ge and every dimer Si–Ge, whereas Ge gathers at a real face.", "search": "Basin hopping with short anneals, on the learned potentials PET-MAD-XS and PET-MAD-S (1.6), which have no spin, tried 5,703 structures, with the added atoms on the surface, in its bonds and beneath it. The surface's own atoms could move, but none was added or lost. A structure didn't count if a molecule had come off, if two like added atoms had bonded, if one lay among the held atoms, or if it stood over 6 Å above the starting top. Nor did a plain overlayer beneath which Si and Ge had changed places, though in r²SCAN+rVV10 two such exchanges together lowered the bare face's mean reaction energies with H, F, Cl and Br by 1 to 14% (0.06 to 0.77 eV a cell). DFT calculated 16 of them and relaxed 2, with PET-MAD-S choosing the optimiser's steps. The lowest in this cell needn't be the real surface's form, nor one that it can reach.", "known_errors": "This kind's check against measurements passed for structures, and missed for energies and levels. In r²SCAN+rVV10, 25 bond lengths of adatoms on metals, Si and Ge were off by a mean 1.3% (0.03 Å), and the commonest site was right in all 30 layers, though for I on Ni(100) the lowest structure was a rebuilt one, and not the measured overlayer. It overbound H, O, Cl and I on metals by a mean 12% of the bond to the free atom (0.41 eV in 14 cases, against a mark of 8%), and by 28% in the four with a halogen. On those 14, rev-vdW-DF2 erred by 12% and RPBE by 5%. They take the lowest calculated coverage, which can be below the measured one. In r²SCAN+rVV10, eight changes of a work function, ionisation energy or electron affinity were off by a mean 38% (0.51 eV, against a mark of 25%), and 11 of 12 measured signs were right. The largest error was 87% (2.6 eV), for O on diamond, where the search found a rebuilt layer that the real surface needn't have. No binding energy was checked on a semiconductor. Against nine measured enthalpies of reactions among main-group gases, the bare electronic energies were off by a mean 2% (0.16 eV) in r²SCAN+rVV10, 8% in RPBE, 5% in rev-vdW-DF2 and 2% in HSE06. Against four of tungsten's fluorides, which also lack spin–orbit coupling, r²SCAN+rVV10 overbound by a mean 7% (0.9 eV). Removal energies haven't been checked against measurements, and aren't etch rates. They can jump by several eV between coverages, with how well the hole heals. Of about 1,600 whose remaining atoms another calculation also reached, a fifth were over 10% lower with the rest in its lowest known form. RPBE's removal energies can be far below the others'. In one test each on Si, TiN and HfO₂, relaxing the slabs in RPBE at its own volume raised them by 1, 5 and 19% (up to 0.65 eV), which closed under a fifth of that difference. A second search, twice as hard and from another seed, ended over 0.05 eV a cell above or below the first in 3 of 78 plain overlayers, and in 33 of 76 rebuilt layers. Those 33 differed by a median 3% of the mean reaction energy (0.04 eV), and four by over 10%. On the same structures and one k-point, VASP differed from our DFT code by a mean 0.7% in both 173 reaction energies (0.01 eV) and 100 removal energies (0.03 eV).", "lowest_structure_in_r²SCAN+rVV10": "The added atoms lie on the surface, and break none of its back bonds.", "reaction_energies_eV (negative is downhill)": [{"reaction": "1/2 Br₂(g) → Br(surface)", "mean_from_the_starting_surface": {"r²SCAN+rVV10": -2.2, "RPBE": -1.63, "rev-vdW-DF2": -1.94, "HSE06": -1.99}, "methods_on_its_sign": "they agree", "mean_from_6_to_8_in_the_cell": {"r²SCAN+rVV10": -2.18, "RPBE": -1.47, "rev-vdW-DF2": -1.87, "HSE06": -1.93}}, {"reaction": "Br(g) → Br(surface)", "mean_from_the_starting_surface": {"r²SCAN+rVV10": -3.37, "RPBE": -2.75, "rev-vdW-DF2": -3.18, "HSE06": -3.13}, "methods_on_its_sign": "they agree"}, {"reaction": "HBr(g) → Br(surface) + 1/2 H₂(g)", "mean_from_the_starting_surface": {"r²SCAN+rVV10": -1.68, "RPBE": -1.16, "rev-vdW-DF2": -1.5, "HSE06": -1.44}, "methods_on_its_sign": "they agree"}], "taking_off_an_atom": {"about": "The energy to take one atom of the surface into the gas, alone or with ligands from within 5 Å. PET-MAD-S ranked up to 12 unlike atoms that have enough within that reach, mostly with only their own and the nearest others, and DFT relaxed what the easiest of those left behind. That had no further search, so each value is an upper bound on its reaction's energy in this cell. A lone atom was taken from a modified site. Bonds and moves are net changes, since a like atom can drop into the hole. Only these products were tried.", "from_this_surface": [{"leaves_as": "SiBr(g)", "its_unpaired_electrons_in_r²SCAN+rVV10": 1, "energy_eV": {"r²SCAN+rVV10": 5.53, "RPBE": 4.0, "rev-vdW-DF2": 4.81, "HSE06": 5.19}, "methods_on_the_sign": "they agree", "bonds_cut": {"Ge–Si": 3}, "its_ligands": "It had 1 of its 1 ligand already.", "atoms_tried": 5, "largest_move_of_the_rest_Å": 0.78, "with_the_rest_in_its_lowest_known_form": {"about": "Another calculation reached a lower structure of the remaining atoms, by taking SiBr₃ off the surface with added Br (10 in the cell). Getting there from this one may take several hops, which weren't calculated.", "energy_eV": {"r²SCAN+rVV10": 5.05, "RPBE": 4.01, "rev-vdW-DF2": 4.4, "HSE06": 4.86}}}, {"leaves_as": "GeBr(g)", "its_unpaired_electrons_in_r²SCAN+rVV10": 1, "energy_eV": {"r²SCAN+rVV10": 4.72, "RPBE": 3.13, "rev-vdW-DF2": 4.01, "HSE06": 4.38}, "methods_on_the_sign": "they agree", "bonds_cut": {"Ge–Si": 3}, "net_bonds_gained_by_the_rest": {"Si–Si": 2, "Ge–Si": -2}, "its_ligands": "It had 1 of its 1 ligand already.", "atoms_tried": 5, "largest_move_of_the_rest_Å": 3.24}, {"leaves_as": "SiBr₄(g)", "its_unpaired_electrons_in_r²SCAN+rVV10": 0, "energy_eV": {"r²SCAN+rVV10": 4.16, "RPBE": 1.84, "rev-vdW-DF2": 3.31, "HSE06": 3.35}, "methods_on_the_sign": "they agree", "bonds_cut": {"Ge–Si": 3, "Ge–Br": 3}, "its_ligands": "It had 1 of its 4 ligands, and took 3 from other atoms.", "atoms_tried": 4, "largest_move_of_the_rest_Å": 0.58}, {"leaves_as": "GeBr₄(g)", "its_unpaired_electrons_in_r²SCAN+rVV10": 0, "energy_eV": {"r²SCAN+rVV10": 6.9, "RPBE": 4.57, "rev-vdW-DF2": 6.01, "HSE06": 6.04}, "methods_on_the_sign": "they agree", "bonds_cut": {"Ge–Ge": 2, "Ge–Si": 1, "Si–Br": 3}, "its_ligands": "It had 1 of its 4 ligands, and took 3 from other atoms.", "atoms_tried": 4, "largest_move_of_the_rest_Å": 0.7, "with_the_rest_in_its_lowest_known_form": {"about": "Another calculation reached a lower structure of the remaining atoms, by taking GeBr₄ off the surface with added Br (8 in the cell), in another structure of that surface. Getting there from this one may take several hops, which weren't calculated.", "energy_eV": {"r²SCAN+rVV10": 5.58, "RPBE": 3.33, "rev-vdW-DF2": 4.77, "HSE06": 4.75}}}], "from_the_starting_surface": [{"leaves_as": "Si(g)", "its_unpaired_electrons_in_r²SCAN+rVV10": 2, "energy_eV": {"r²SCAN+rVV10": 5.72, "RPBE": 4.77, "rev-vdW-DF2": 5.21, "HSE06": 5.53}, "methods_on_the_sign": "they agree", "bonds_cut": {"Ge–Si": 3}, "atoms_tried": 8, "largest_move_of_the_rest_Å": 0.72}, {"leaves_as": "Ge(g)", "its_unpaired_electrons_in_r²SCAN+rVV10": 2, "energy_eV": {"r²SCAN+rVV10": 5.24, "RPBE": 4.19, "rev-vdW-DF2": 4.74, "HSE06": 4.98}, "methods_on_the_sign": "they agree", "bonds_cut": {"Ge–Ge": 3, "Ge–Si": 1}, "net_bonds_gained_by_the_rest": {"Ge–Si": 1}, "atoms_tried": 8, "largest_move_of_the_rest_Å": 2.6}]}, "the_modified_layer": {"about": "All in r²SCAN+rVV10, as means over each group. For the surface's own atoms, two numbers are the values before and after the modification. Bonds are judged by distance. A back bond joins two of the starting surface's atoms, other than H and terminal groups, and counts as broken once it's 25% longer or another atom has gone into it. ICOHP (more negative for a stronger covalent bond, and not a bond energy) and the bond order ICOBI come from our DFT code's own, still provisional projection, and compare only between bonds of the same elements. Bader's charges are left out where their basins are in doubt. Löwdin's depend on the projection, and show only trends.", "added_atoms": [{"atoms": "4 Br, bonded to 1 Ge", "height_over_those_Å": 2.2, "Bader_charge_e": -0.43, "Löwdin_charge_e": -0.16, "Br–Ge": {"length_Å": 2.314, "ICOHP_eV": -5.82, "ICOBI": 0.92}}, {"atoms": "4 Br, bonded to 1 Si", "height_over_those_Å": 2.07, "Bader_charge_e": -0.67, "Löwdin_charge_e": -0.11, "Br–Si": {"length_Å": 2.209, "ICOHP_eV": -6.7, "ICOBI": 0.97}}], "lowest_and_highest_added_atom_over_the_starting_top_Å": [1.59, 1.81], "mean_distance_to_the_nearest_like_added_atom_Å": {"Br": 3.85}, "the_surface's_atoms": [{"atoms": "4 Ge, bonded to 1 Br of the added atoms", "rise_Å": -0.4, "Bader_charge_e": [0.03, 0.26], "change_of_Löwdin_charge_e": 0.33, "back_bonds_an_atom": {"before": 3.0, "kept": 3.0}, "kept_back_bonds": {"to": "Ge, Si", "length_Å": [2.488, 2.439], "ICOHP_eV": [-4.74, -5.06], "ICOBI": [0.896, 0.852]}}, {"atoms": "4 Si, bonded to 1 Br of the added atoms", "rise_Å": 0.47, "Bader_charge_e": [0.03, 0.84], "change_of_Löwdin_charge_e": 0.08, "back_bonds_an_atom": {"before": 3.0, "kept": 3.0}, "kept_back_bonds": {"to": "Ge, Si", "length_Å": [2.382, 2.399], "ICOHP_eV": [-5.56, -5.25], "ICOBI": [0.984, 0.864]}}], "broken_back_bonds_in_the_cell": 0}, "levels_eV": {"about": "The edges are the highest filled and lowest empty levels on the mesh, from the vacuum over the top face. The whole slab's are often states of its untreated back, so the upper half's take only levels with a third or more of their weight above about the starting slab's middle, and can jump by 1 eV or more as a level crosses that share. They are a thin slab's, which may be surface states, and aren't the bulk's ionisation energy or electron affinity.", "edges": {"r²SCAN+rVV10": {"before": {"whole_slab": [-5.28, -4.82], "upper_half": [-5.28, -4.82]}, "after": {"whole_slab": [-5.97, -4.71], "upper_half": [-5.97, -4.71]}}, "HSE06": {"before": {"whole_slab": [-5.42, -4.61], "upper_half": [-5.42, -4.61]}, "after": {"whole_slab": [-6.25, -4.59], "upper_half": [-6.25, -4.59]}}}, "rise_of_the_vacuum_level_over_the_held_atoms'_potential": {"r²SCAN+rVV10": 0.75, "RPBE": 0.77, "rev-vdW-DF2": 0.78, "HSE06": 0.87}}, "other_structures": {"others_that_r²SCAN+rVV10_relaxed_to_within_0.01_to_0.2_eV_a_cell": 0, "some_with_other_sites_or_bonds (which needn't be the next lowest)": [{"r²SCAN+rVV10_energy_above_this_one_eV_a_cell": 0.28, "added_atoms": "4 Br bonded to 1 Ge; 4 Br bonded to 1 Si. Broken bonds of the surface's own: 2. New ones: 2."}]}, "structure": {"about": "Relaxed in r²SCAN+rVV10, in Cartesian Å, and without its 48 deepest atoms.", "cell": [[11.067, 0.0, 0.0], [0.0, 11.067, 0.0], [0.0, 0.0, 29.0]], "added": ["Br 8.24 2.85 13.35", "Br 2.72 8.40 13.32", "Br 2.75 2.71 13.31", "Br 8.30 8.31 13.29", "Br 0.02 5.49 13.21", "Br 5.56 10.98 13.19", "Br 5.47 5.67 13.17", "Br 10.98 0.12 13.13"], "others": ["Ge 7.75 3.33 11.14", "Si 10.56 6.03 11.14", "Si 5.02 0.45 11.12", "Ge 3.28 2.18 11.12", "Si 6.03 5.10 11.11", "Ge 2.24 8.88 11.10", "Ge 8.82 7.77 11.10", "Si 0.48 10.61 11.07", "Ge 4.22 4.09 9.92", "Ge 6.83 1.42 9.92", "Ge 1.30 6.97 9.91", "Si 9.77 9.62 9.90", "Ge 9.65 4.23 9.87", "Si 4.10 9.77 9.86", "Si 6.97 6.85 9.86", "Si 1.44 1.30 9.83", "Si 5.54 8.31 8.64", "Ge 8.34 11.06 8.62", "Ge 2.73 5.49 8.59", "Si 0.03 2.77 8.57", "Si 2.77 11.06 8.38", "Si 8.28 5.54 8.38", "Ge 11.05 8.32 8.36", "Ge 5.54 2.77 8.36"]}, "beyond_DFT": {"method": "The RPA is exact exchange and the random-phase approximation's correlation on PBEsol's orbitals, in our DFT code, as single points without spin on the r²SCAN+rVV10 structures, and rSE adds renormalised single excitations. The slabs have one shifted k-point, or 2×2 where that needed a large correction, and 10 Å or more of vacuum, and the response a cutoff of 200 eV, with our DFT code's own corrections for the mesh and that cutoff. A 2×2 mesh moved three such energies by at most 2%, and six with large corrections by 1 to 22% (about 0.02 eV at most). 400 eV moved three on Si(100) by about 1%. These values haven't been checked against measurements.", "k_mesh": "1×1", "reaction": "1/2 Br₂(g) → Br(surface)", "mean_from_the_starting_surface_eV": {"RPA": -2.08, "RPA+rSE": -2.15}}, "second_code": {"method": "r²SCAN+rVV10 single points on the same structures, in our DFT code and in VASP (600 eV), in eV. Both use one k-point, so they compare the codes and aren't converged values.", "1/2 Br₂(g) → Br(surface)": {"our DFT code": -2.21, "VASP": -2.22}, "taking off SiBr₄(g)": {"our DFT code": 4.43, "VASP": 4.44}}, "run_times": ["r²SCAN+rVV10 relaxation of the starting surface in our DFT code, with other functionals' single points (72 atoms): 2,432 s on 16 vCPUs (Intel Xeon).", "r²SCAN+rVV10 relaxations of a gas in our DFT code, with other functionals' single points, 10 runs (1 to 5 atoms): 29 to 864 s each on 8 vCPUs (AMD EPYC, Intel Xeon).", "relaxations with the treatment undone, on the learned potential PET-MAD-S (1.6): 23 s on 16 vCPUs (AMD EPYC 9755).", "r²SCAN+rVV10 relaxations of the surfaces that products leave behind, in our DFT code, with other functionals' single points, 2 runs (71 to 78 atoms): 6,464 to 20,146 s each on 16 vCPUs (AMD EPYC, Intel Xeon).", "HSE06 single points in our DFT code, from r²SCAN+rVV10's states (71 atoms): 4,249 s on 32 vCPUs (AMD EPYC 9755).", "basin hopping on the learned potentials PET-MAD-XS and PET-MAD-S (1.6), 2 runs (80 atoms): 864 to 1,139 s each on 16 vCPUs (AMD EPYC, Intel Xeon).", "r²SCAN+rVV10 relaxations of a coverage's candidates in our DFT code, with other functionals' single points (80 atoms): 3,488 s on 16 vCPUs (AMD EPYC 9755).", "HSE06 single points in our DFT code, from r²SCAN+rVV10's states (80 atoms): 137 s on one H100.", "a look for atoms to remove, on the learned potential PET-MAD-S (1.6): 83 s on 16 vCPUs (AMD EPYC 9755).", "single point with r²SCAN+rVV10 in our DFT code, 3 runs (72 to 80 atoms): 43 to 211 s each on 16 vCPUs (AMD EPYC, Intel Xeon).", "the RPA on PBEsol's orbitals, in our DFT code, 3 runs (2 to 80 atoms): 18 to 57 s each on one H100."]}